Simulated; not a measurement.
{"formula": "FeRu3Ir4", "space_group": "C2/m", "property": "Bader charges", "method": {"name": "r²SCAN, with Bader's analysis of the density", "program": "our DFT code", "known_error": "In our tests on over 100 crystals, our DFT code's and VASP's mean charges of an element differed by 0.01 e in the median, and by about 0.3 e at most, in perchlorates, where our DFT code's match a calculation with all the electrons."}, "notes": ["Sites are numbered by element in the order of the structure's list, and are given only where an element's atoms differ by 0.05 e or more.", "A Bader charge is not an oxidation state: in a salt it's usually smaller, and in an alloy it also counts how the atoms share the space.", "Our own script averages the atoms' charges, and gives any maximum of the density on a bond between two like atoms of a non-metal or metalloid to those atoms.", "Electrons between the atoms, as in an electride, count as an atom's unless the density has a maximum there.", "The values leave out spin–orbit coupling.", "The remaining notes are on the crystal's structure and ground state.", "r²SCAN puts the magnetic metals Cr, Fe and Co too low in energy beside many of their compounds, so one that has been made can seem unstable, most of all where that element is among its competing phases.", "r²SCAN can give a metal moments that are too large, or that the real one lacks, and can choose the wrong order."], "structure": {"cell": {"a": 17.651, "b": 2.694, "c": 4.644, "beta": 94.79}, "sites": [["Fe", "2a", 0, 0, 0], ["Ru", "2d", 0, 0.5, 0.5], ["Ru", "4i", 0.2483, 0, 0.7524], ["Ir", "4i", 0.1246, 0, 0.3777], ["Ir", "4i", 0.3751, 0, 0.1237]], "relaxed_in": "r²SCAN", "starting_structure": "a calculated one from the Alexandria database"}, "values": {"mean_charges_e": {"Fe": 0.68, "Ru": 0.15, "Ir": -0.28}, "charges_of_unlike_sites_e": {"Ru1": 0.03, "Ru2": 0.21}, "mean_basin_volumes_Å3": {"Fe": 10.0, "Ru": 13.3, "Ir": 15.0}}, "ground_state": {"method": "r²SCAN", "program": "our DFT code", "energy_above_hull_meV_per_atom": 74, "magnetic_order": "antiferromagnetic"}, "run_times": {"this_property": ["Our DFT code, r²SCAN single point with Bader charges (16 atoms, 480 k-points, spin-polarised): 83 s on 16 vCPUs (AMD EPYC)."]}}